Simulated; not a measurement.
{"formula": "Na3MnPu2Te6", "space_group": "C2/m", "property": "band gap", "method": {"name": "HSE06, without phonons or spin–orbit coupling", "program": "dft"}, "notes": ["HSE06 exaggerates a metal's splitting of the spins, and can make a half-metal of one that really has no such gap, or no moments.", "The calculation keeps the crystal's symmetry, so it could miss a gap that needs orbitals or charges to order, or atoms to pair.", "The remaining notes are on the crystal's structure and ground state.", "A partly filled 5f shell has several states in r²SCAN, and a calculation can end in one that is up to 0.1 eV per atom above the lowest, with another gap and another ranking of the magnetic orders. In our tests, r²SCAN's volumes for metals with moments on plutonium ran from 6% too small to 10% too large.", "The ground state's moments on plutonium are the spins alone, without the orbital moments that spin–orbit coupling brings. The real moments on plutonium, and their order, may be quite different, and in many such metals they vanish.", "DFT can miss strong correlation in the 5f bands of plutonium, so the real states at the Fermi level may be quite different.", "r²SCAN+rVV10 can give a metal moments that are too large, or that the real one lacks, and can choose the wrong order."], "caution": "Some of these results are doubtful; see the notes after them.", "values": {"band_gap_eV": 0.0, "gap_of_one_spin_eV": 2.5}, "structure": {"cell": {"a": 7.63, "b": 13.075, "c": 7.765, "beta": 108.69}, "sites": [["Na", "2a", 0, 0, 0], ["Na", "4g", 0, 0.3288, 0], ["Mn", "2d", 0, 0.5, 0.5], ["Pu", "4h", 0, 0.1655, 0.5], ["Te", "4i", 0.2607, 0, 0.7315], ["Te", "8j", 0.2371, 0.3393, 0.7305]], "relaxed_in": "r²SCAN+rVV10", "starting_structure": "a calculated one from the Alexandria database"}, "ground_state": {"method": "r²SCAN+rVV10", "program": "dft", "energy_above_hull_meV_per_atom": 30, "band_gap_eV": 0.0, "band_gap_with_spin_orbit_eV": 0.0, "magnetic_order": "ferromagnetic", "kind_of_order_is_decided_in_this_method": false}, "notes_on_the_results": {"notes": ["It is a half-metal in HSE06: the minority spin has a gap of 2.50 eV, with the Fermi level about 0.2 eV above the gap's lower edge.", "In r²SCAN+rVV10 it is a half-metal too.", "The remaining notes are on the crystal's structure and ground state.", "The magnetic order is undecided, since the lowest states are too close to rank with confidence."], "on_the_method": {"known_error": "In our tests HSE06 and r²SCAN disagreed on which magnets are half-metals, as on Co₂MnSi and Co₂FeSi, and we have no test of one spin's gap against measurement."}}, "run_times": {"this_property": ["HSE06 single point with band energies (12 atoms, 36 k-points, bands at 7 k-points, spin-polarised): 27 min on 16 vCPUs (Intel Xeon).", "HSE06 single point with band energies (12 atoms, 36 k-points, bands at 7 k-points, spin-polarised): 10 min on 32 vCPUs (Intel Xeon).", "PBEsol+U single point, 3 runs (12 atoms, 8 k-points, spin-polarised): 23 to 69 s each on 4 vCPUs (Intel Xeon), summing to 2.3 min.", "PBEsol+U search for the lowest filling of the orbitals (12 atoms, 8 k-points, spin-polarised, light settings): 2.3 min on 4 vCPUs (Intel Xeon).", "Together these used 13 vCPU-hours."]}}